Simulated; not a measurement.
{"formula": "BiCuNiO4", "space_group": "Imma", "property": "electric field gradients and quadrupole couplings", "method": {"name": "r²SCAN+U (U = 3 eV on Cu and 2.4 eV on Ni)", "program": "our DFT code", "known_error": "In our tests on 74 crystals, none a known magnet or with a U, 83 quadrupole couplings lay typically 10% from the measured ones, but small ones can be far off, and in four salts with nearly degenerate d orbitals Fe's Mössbauer splittings were mostly 1.6 to 3 times too large."}, "notes": ["The gradients are for atoms at rest. Vzz is the tensor's principal value of largest size. A coupling is the size of eQVzz/h, for the isotope's tabulated quadrupole moment Q (Stone, IAEA, INDC(NDS)-0833, 2021, and for Bi arXiv:2503.19488). A site's number counts its element's sites in the structure's order. The gradients are calculated with harder PAW data than usual, which can change the gradients at elements other than Bi by about a tenth.", "Spin–orbit coupling is left out, which can move the gradients at and beside Bi. In our tests it moved some heavy elements' by next to nothing, and Bi's in Bi₂Se₃ by over half.", "The gradient at Ni is less sure than the known error says. In our repeats of gradients over 0.3 × 10²¹ V/m² that passed our other checks, our DFT code's and VASP's sizes differed by over a quarter at 17 of 48 sites of Ni and 12 of 44 of Ir, against 4% of all others.", "The gradients are those of the magnetic state, whose order, uneven filling of the orbitals or slight distortion can give a site a gradient or an asymmetry that the structure's symmetry forbids. Where it makes a site's atoms differ, the largest is given. An NQR line leaves out the hyperfine field of that order, which would split it.", "The remaining notes are on the crystal's structure and ground state.", "r²SCAN+U can choose the wrong magnetic order, or give one to a crystal that really has none."], "caution": "Some of these results are doubtful; see the notes after them.", "values": {"sites": {"Bi": {"Vzz_1e21_V_per_m2": -31.4, "asymmetry": 0.76, "Vzz_axis": "at 13° to its shortest bond (to O)", "isotope": "209Bi", "quadrupole_coupling_size_MHz": 320, "highest_NQR_line_MHz": 50.8}, "Cu": {"Vzz_1e21_V_per_m2": 1.18, "asymmetry": 0.75, "isotope": "63Cu", "quadrupole_coupling_size_MHz": 6.26, "highest_NQR_line_MHz": 3.41}, "Ni": {"Vzz_1e21_V_per_m2": 2.42, "asymmetry": 0.13, "isotope": "61Ni", "quadrupole_coupling_size_MHz": 9.46, "highest_NQR_line_MHz": 4.74}, "O1": {"Vzz_1e21_V_per_m2": 8.93, "asymmetry": 0.4, "isotope": "17O", "quadrupole_coupling_size_MHz": 5.53, "highest_NQR_line_MHz": 1.61}, "O2": {"Vzz_1e21_V_per_m2": 4.75, "asymmetry": 0.94, "isotope": "17O", "quadrupole_coupling_size_MHz": 2.94, "highest_NQR_line_MHz": 0.786}}}, "structure": {"cell": {"a": 6.06, "b": 6.543, "c": 8.68}, "sites": [["Bi", "4a", 0, 0, 0], ["Cu", "4e", 0, 0.25, 0.6462], ["Ni", "4c", 0.25, 0.25, 0.25], ["O", "8h", 0, 0.0291, 0.2408], ["O", "8i", 0.2385, 0.25, 0.0077]], "relaxed_in": "r²SCAN+U (U = 3 eV on Cu and 2.4 eV on Ni)", "starting_structure": "a calculated one from the Alexandria database"}, "ground_state": {"method": "r²SCAN+U", "program": "our DFT code", "energy_above_hull_meV_per_atom": 137, "magnetic_order": "antiferromagnetic"}, "notes_on_the_results": {"notes": ["By Löwdin's projections, Bi's p orbital along the axis of Vzz holds 0.58 electrons, and the two across it 0.56 each on average. These counts move charge from anions to cations, so they compare only between sites with like neighbours, and to about 0.03 electron. In our tests an imbalance of under 0.2 electron followed the gradient poorly.", "At Cu, Ni, O1 and O2, a coarser mesh of k-points may change the gradient by up to a quarter, or by 0.04 × 10²¹ V/m² where it is small.", "Where the asymmetry is near 1, Vzz's sign and axis say little.", "The remaining notes are on the crystal's structure and ground state.", "The electrons with a U may settle in several states, and this is the lowest that a search found in this cell.", "The crystal comes out as a metal with its U, which suits insulators: a U favours moments, and an order of charges or orbitals that would open a gap can be missed.", "Spin–orbit coupling takes the ground state's density of states at the Fermi level from 0.08 to 0.03 per eV per atom."]}, "run_times": {"this_property": ["Our DFT code, r²SCAN+U single point with electric field gradients, 2 runs (28 atoms, spin-polarised, 800 eV cutoff): 79 s (160 k-points) and 1.8 min (288 k-points) on 16 vCPUs (AMD EPYC).", "Our DFT code, r²SCAN+U single point (28 atoms, 256 k-points, spin-polarised): 1.8 min on 16 vCPUs (AMD EPYC).", "Together these used 78 vCPU-minutes."]}}